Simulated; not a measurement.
{"formula": "WN2", "space_group": "Fd-3m", "property": "self-trapping of a carrier as a small polaron", "of": {"carrier": "hole"}, "method": {"name": "r²SCAN supercell at one k-point, searched from several distortions in PBEsol, with the carrier's self-interaction avoided by taking its energy from an orbital of the distorted, neutral cell and its forces from a run with a twentieth of it", "program": "VASP 6.6.1, with our DFT code for the permittivities", "known_error": "In 34 cases in oxides and halides, of which only three were free holes, it agreed with measurement on whether a carrier traps itself."}, "notes": ["A starting distortion around a single atom was calculated for N, and for no other element.", "The values leave out spin–orbit coupling."], "caution": "The crystal's structure or ground state is in some doubt; see the notes after the results.", "structure": {"origin_choice": 2, "cell": {"a": 8.504}, "sites": [["W", "8a", 0.125, 0.125, 0.125], ["N", "16c", 0, 0, 0]], "relaxed_in": "r²SCAN", "starting_structure": "a calculated one from the Materials Project"}, "values": {"trapping_energy_eV": 0.0}, "ground_state": {"method": "r²SCAN", "program": "our DFT code", "energy_above_hull_meV_per_atom": 166, "magnetic_order": "none"}, "notes_on_the_results": {"notes": ["The supercell has 48 atoms, and its images lie 12.0 Å apart. In that cell, at one mean-value k-point, away from Γ, VASP relaxed one starting distortion with PBEsol, in which it never bound the hole, and then that one with r²SCAN. In r²SCAN, at that k-point, the undistorted cell's highest filled orbital is 90% on N and 10% on W, counting only what lies within spheres about the atoms.", "No self-trapped hole was found. From the likeliest starting structure it spread too far to count as localised in both functionals, even when the forces that it exerts on the atoms were artificially increased. So the trapping energy is given as 0. A large polaron, wider than the cell, isn't ruled out.", "The remaining notes are on the crystal's structure and ground state.", "The crystal's relaxation moved far from the starting structure.", "The crystal's relaxation began in space group I-42d with 6 atoms in the primitive cell, and ended within 0.03 Å of the higher symmetry of space group Fd-3m.", "Another structure of this formula, one from the Materials Project in space group P6_3/mmc, lies 59 meV per atom below the crystal.", "At its size, the gap in r²SCAN is typically 20 to 40% too narrow, by our tests, and can be under half the real one."]}, "run_times": {"this_property": ["Our DFT code, r²SCAN single point (6 atoms, 6×6×6 k-mesh): 8 s on 4 vCPUs (AMD EPYC).", "Our DFT code, r²SCAN DFPT Γ-point phonons, permittivity and Born charges with their ground state (6 atoms, 5×5×5 k-mesh, 8×8×8 k-mesh for the density and further k-points of its own for the field's response): 36 s on 16 vCPUs (AMD EPYC).", "pydefect, finite-size charge corrections, 2 runs: 2 s each on 4 vCPUs (Intel Xeon)."]}}